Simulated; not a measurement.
{"formula": "Li2PbMnF6", "space_group": "R3", "property": "electric field gradients and quadrupole couplings", "method": {"name": "r²SCAN+U (U = 1.7 eV on Mn)", "program": "dft", "known_error": "In our tests on 74 crystals, none a known magnet or with a U, 83 quadrupole couplings lay typically 10% from the measured ones, but small ones can be far off, and in four salts with nearly degenerate d orbitals Fe's Mössbauer splittings were mostly 1.6 to 3 times too large."}, "notes": ["The gradients are for atoms at rest. Vzz is the tensor's principal value of largest size. A coupling is the size of eQVzz/h, for the isotope's tabulated quadrupole moment Q (Stone, IAEA, INDC(NDS)-0833, 2021). A site's number counts its element's sites in the structure's order.", "Spin–orbit coupling is left out, which can move the gradients at and beside Pb. In our tests it moved some heavy elements' by next to nothing, and Bi's in Bi₂Se₃ by over half.", "We haven't compared a gradient at Pb with measurement, so the known error doesn't cover it.", "The gradients are those of the magnetic state, whose order, uneven filling of the orbitals or slight distortion can give a site a gradient or an asymmetry that the structure's symmetry forbids. Where it makes a site's atoms differ, the largest is given. An NQR line leaves out the hyperfine field of that order, which would split it.", "The remaining notes are on the crystal's structure and ground state.", "In our tests on five chlorides and bromides, the gap in r²SCAN with a U was up to 1.5 eV too narrow. We have tested no fluoride, whose gap may be several eV too narrow.", "With spin–orbit coupling a gap in r²SCAN+U is usually too narrow, so it needn't be nearer the real one than the gap without.", "r²SCAN+U can choose the wrong magnetic order, or give one to a crystal that really has none."], "caution": "The crystal's structure or ground state is in some doubt; see the notes after the results.", "structure": {"cell": {"a": 5.402, "c": 14.037}, "sites": [["Li", "3a", 0, 0, 0], ["Li", "3a", 0, 0, 0.4969], ["Pb", "3a", 0, 0, 0.2286], ["Mn", "3a", 0, 0, 0.7089], ["F", "9b", 0.0082, 0.3726, 0.7624], ["F", "9b", 0.0143, 0.5665, 0.2655]], "relaxed_in": "r²SCAN+U (U = 1.7 eV on Mn)", "starting_structure": "a calculated one from the Alexandria database"}, "values": {"sites": {"Li1": {"Vzz_1e21_V_per_m2": 0.033, "asymmetry": 0.0, "isotope": "7Li", "quadrupole_coupling_size_MHz": 0.032, "highest_NQR_line_MHz": 0.016}, "Li2": {"Vzz_1e21_V_per_m2": 0.008, "asymmetry": 0.0, "isotope": "7Li", "quadrupole_coupling_size_MHz": 0.0076, "highest_NQR_line_MHz": 0.0038}, "Pb": {"Vzz_1e21_V_per_m2": 7.65, "asymmetry": 0.0}, "Mn": {"Vzz_1e21_V_per_m2": 1.3, "asymmetry": 0.0, "Vzz_axis": "along c", "isotope": "55Mn", "quadrupole_coupling_size_MHz": 10.4, "highest_NQR_line_MHz": 3.12}, "F1": {"Vzz_1e21_V_per_m2": 3.89, "asymmetry": 0.71}, "F2": {"Vzz_1e21_V_per_m2": 1.9, "asymmetry": 0.58}}}, "ground_state": {"method": "r²SCAN+U", "program": "dft", "energy_above_hull_meV_per_atom": 43, "magnetic_order": "antiferromagnetic", "kind_of_order_is_decided_in_this_method": false}, "notes_on_the_results": {"notes": ["By Löwdin's projections, Mn's d orbitals hold 5.19 electrons, and dxy + dx²−y² − (dxz + dyz)/2 − dz² is 0.00, with z along the axis of Vzz. These counts move charge from anions to cations, so they compare only between sites with like neighbours, and to about 0.03 electron. A positive imbalance makes Vzz more positive, but uneven p orbitals, which aren't counted, often outweigh it.", "The remaining notes are on the crystal's structure and ground state.", "The magnetic order is undecided, since the lowest states are too close to rank with confidence.", "The gap depends on the order: in r²SCAN+U and on the same k-points, another state, with a net moment of 5.0 μB per formula unit, has a gap that is 0.11 eV narrower."]}, "run_times": {"this_property": ["r²SCAN+U single point with electric field gradients (20 atoms, 200 k-points, spin-polarised): 2.1 min on 16 vCPUs (Intel Xeon).", "r²SCAN+U single point (20 atoms, 200 k-points, spin-polarised): 3.6 min on 16 vCPUs (Intel Xeon).", "Together these used 93 vCPU-minutes."]}}